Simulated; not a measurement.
{"formula": "SrMg2PtAu", "space_group": "I4mm", "property": "relaxed structure and formation energy", "method": {"name": "r²SCAN", "program": "our DFT code", "known_error": "On alloys and other crystals with few anions or none in our tests, it missed measured formation enthalpies by 0.05 eV per atom and volumes by 1.5% on average. Its competing phases and elements may have used any of our builds. Put on one zero, their energies agreed within 0.13 meV per atom in nine of ten, but about one magnetic run in fifty ended in another state."}, "notes": ["A learned potential took the relaxation's first steps, and DFT finished it. No distortion of lower symmetry was looked for, except any that an order of spins or orbitals brings, so the crystal may be unstable against one.", "The values with spin–orbit coupling rest on a further run, with no atom moved. All the others leave it out. In our tests on six compounds, our DFT code and VASP differed by 0.01 eV per atom on average in the coupling's effect on the formation energy.", "The hull is built from a list of measured and predicted phases of these elements, in the same method. Most of those were relaxed by a learned potential and then loosely by DFT, which in a few left the potential's cell as it was.", "In our tests the cohesive energies of 22 transition metals missed by 0.4 eV per atom on average, and a compound carries its elements' errors in proportion.", "The states at the Fermi level are averaged over about 0.1 eV.", "The formation energy is relative to fcc Sr (ferromagnetic in r²SCAN, unlike the real metal; the moments lower that metal by about 8 meV per Sr atom), hcp Mg, fcc Pt and fcc Au.", "Our list of phases has no other structure of this formula, so none was compared."], "values": {"formation_energy_eV_per_atom": -0.762, "energy_above_hull_meV_per_atom": 10, "cohesive_energy_eV_per_atom": 3.63, "band_gap_eV": 0.0, "states_at_fermi_level_per_eV_per_atom": 0.38, "unenhanced_sommerfeld_coefficient_mJ_per_K2_per_mol_of_atoms": 0.9, "density_g_per_cm3": 7.77, "volume_Å3_per_atom": 22.59, "magnetic_order": "none", "formation_energy_with_spin_orbit_eV_per_atom": -0.749, "band_gap_with_spin_orbit_eV": 0.0, "states_at_fermi_level_with_spin_orbit_per_eV_per_atom": 0.38, "dimensions_of_bonding": 3, "is_polar": true, "nearest_neighbours_Å": {"Mg–Pt": 2.67, "Pt–Au": 2.74, "Sr–Pt": 3.33}, "neighbours": {"Sr": "4 Pt at 3.33 Å, 4 Au at 3.36 Å and 8 Mg (4 at 3.62 and 4 at 3.82 Å)", "Mg": "2 Pt at 2.67 Å, 2 Au at 2.78 Å, 4 Mg at 3.05 Å and 4 Sr (2 at 3.62 and 2 at 3.82 Å)", "Pt": "4 Mg at 2.67 Å, 1 Au at 2.74 Å and 4 Sr at 3.33 Å", "Au": "1 Pt at 2.74 Å, 4 Mg at 2.78 Å and 4 Sr at 3.36 Å"}, "lowest_mixture_of_other_formulas": [{"formula": "Mg2Pt", "space_group": "I4/mcm", "share_of_atoms": 0.6, "formation_energy_eV_per_atom": -0.739, "structure_is_from": "the Materials Project"}, {"formula": "SrAu", "space_group": "P2_1/m", "share_of_atoms": 0.4, "formation_energy_eV_per_atom": -0.822, "structure_is_from": "the Materials Project"}], "energy_above_that_mixture_meV_per_atom": 10}, "structure": {"cell": {"a": 4.319, "c": 12.112}, "sites": [["Sr", "2a", 0, 0, 0], ["Mg", "4b", 0, 0.5, 0.2403], ["Pt", "2a", 0, 0, 0.6106], ["Au", "2a", 0, 0, 0.3845]], "relaxed_in": "r²SCAN", "before_relaxation": {"source": "a calculated one from the Open Quantum Materials Database", "space_group": "I4mm", "cell": {"a": 4.34, "c": 12.228}, "sites": [["Sr", "2a", 0, 0, 0], ["Mg", "4b", 0, 0.5, 0.2404], ["Pt", "2a", 0, 0, 0.6122], ["Au", "2a", 0, 0, 0.3849]]}}, "notes_on_the_results": {"notes": ["The relaxed crystal is itself among the listed phases, one from OQMD.", "No lower state came from starting with parallel spins."]}, "run_times": {"relaxation_and_ground_state": ["The learned potential PET-MAD, first guess at the structure, which DFT may not use (5 atoms): 9 s on 4 vCPUs (AMD EPYC).", "Our DFT code, r²SCAN single point, 5 runs (5 atoms): from 8 s (256 k-points, light settings) to 16 s (800 k-points) on 4 vCPUs (AMD EPYC), summing to 57 s.", "Our DFT code, r²SCAN relaxation (5 atoms, 400 k-points, 5 steps): 17 s on 4 vCPUs (AMD EPYC).", "Our DFT code, r²SCAN single point with band energies (5 atoms, 400 k-points, bands at 184 k-points): 23 s on 4 vCPUs (AMD EPYC).", "Our DFT code, r²SCAN single point with density of states (5 atoms, 147 k-points, 1,176-point k-mesh for the density of states): 14 s on 4 vCPUs (AMD EPYC).", "Our DFT code, r²SCAN+SOC single point with density of states (5 atoms, 147 k-points, 1,176-point k-mesh for the density of states): 14 s on 16 vCPUs (AMD EPYC).", "Together these used 12 vCPU-minutes."]}}